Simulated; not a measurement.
{"formula": "NaRhSe2", "space_group": "P-3m1", "property": "band gap", "method": {"name": "HSE06, without phonons or spin–orbit coupling, but for the values that name the coupling", "program": "dft", "known_error": "In our tests on 13 compounds of Ru, Rh or Os without moments, to which it gave under 2.3 eV, HSE06's gap was always wider than the measured one, by 0.35 eV on average."}, "notes": ["HSE06's band edges were sought on its k-mesh, at points where the ground state's bands lie at or near their edges, and where its own levels pointed to a narrower gap. So a place that symmetry doesn't fix is usually taken from those bands, and is only rough.", "Coordinates of k are in the reciprocal axes of the conventional cell."], "structure": {"cell": {"a": 3.781, "c": 6.592}, "sites": [["Na", "1a", 0, 0, 0], ["Rh", "1b", 0, 0, 0.5], ["Se", "2d", "1/3", "2/3", 0.3091]], "relaxed_in": "r²SCAN", "starting_structure": "a calculated one, made by putting other elements into a structure from the Materials Project or the Crystallography Open Database and relaxing it with the learned potential PET-OMat"}, "values": {"band_gap_eV": 1.56, "gap_type": "indirect", "valence_top_at": "near k = (0.14, 0.14, 0)", "conduction_bottom_at": "near k = (0.27, 0, 0.32)", "least_direct_gap_eV": 1.8, "least_direct_gap_at": "near k = (0.25, 0, 0.29)", "band_gap_with_spin_orbit_eV": 1.54}, "ground_state": {"method": "r²SCAN", "program": "dft", "energy_above_hull_meV_per_atom": 0, "band_gap_eV": 0.9, "magnetic_order": "none"}, "notes_on_the_results": {"notes": ["The gap with spin–orbit coupling is HSE06's, less the 0.02 eV that the coupling takes from the gap in r²SCAN on this structure."]}, "run_times": {"this_property": ["HSE06 single point with band energies (4 atoms, 196 k-points, bands at 7 k-points): 28 s on 16 vCPUs (Intel Xeon).", "r²SCAN+SOC single point with band energies (4 atoms, 196 k-points, with a search for the band edges over many further k-points): 3 s on 16 vCPUs (AMD EPYC).", "Together these used 8.3 vCPU-minutes.", "Of these, the runs added for a study of the band edges with spin–orbit coupling (methods run: r²SCAN+SOC) used 48 vCPU-seconds.", "A calculation may also rest on runs that weren't added for it."]}}